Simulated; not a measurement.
{"formula": "LaPd3", "space_group": "Pm-3m", "property": "formation and cohesive energy", "units": {"formation energy": "eV per atom", "cohesive energy": "eV per atom"}, "notes": ["The measured volume is a single paper's, mostly at room temperature, and other papers' can differ from it by 1 or 2%.", "These energies are for 0 K, without zero-point motion, and without spin–orbit coupling unless their method names it.", "The starting structure is a measured one from the Crystallography Open Database, with 4 atoms in the primitive cell.", "A method without structure_from relaxed the crystal itself. Its time sums all of its runs on this crystal, with any search of magnetic orders. A method with structure_from starts from that ground state, whose runs its time leaves out, and so does one with relaxed_again_from, which then relaxes the crystal by its own method. Runs on elements and free atoms, which many crystals share, are mostly left out too. Machines differ, so like runs' times can differ severalfold. K-points are counted before symmetry."], "calculated": {"learned potentials": [{"method": "MACE-MPA-0 (a learned potential that was trained on PBE), at its own relaxed structure and not DFT's", "program": "UPET 0.3.1; MACE 0.3.16; ASE 3.30", "values": {"formation energy": -0.809}, "vCPU_hours": 0.32, "longest_run": "The learned potentials MACE-MPA-0, PET-MAD, PET-OMat and PET-OMATPES, relaxation in each (36 atoms): 43 s on 4 vCPUs (AMD EPYC)", "time_is_shared_with": ["PET-MAD", "PET-OMATPES", "PET-OMat"]}, {"method": "PET-MAD (a learned potential that was trained on r²SCAN), at its own relaxed structure and not DFT's", "program": "UPET 0.3.1; MACE 0.3.16; ASE 3.30", "values": {"formation energy": -0.855}, "vCPU_hours": 0.32, "longest_run": "The learned potentials MACE-MPA-0, PET-MAD, PET-OMat and PET-OMATPES, relaxation in each (36 atoms): 43 s on 4 vCPUs (AMD EPYC)", "time_is_shared_with": ["PET-OMATPES", "PET-OMat", "MACE-MPA-0"]}, {"method": "PET-OMat (a learned potential that was trained on PBE), at its own relaxed structure and not DFT's", "program": "UPET 0.3.1; MACE 0.3.16; ASE 3.30", "values": {"formation energy": -0.808}, "vCPU_hours": 0.32, "longest_run": "The learned potentials MACE-MPA-0, PET-MAD, PET-OMat and PET-OMATPES, relaxation in each (36 atoms): 43 s on 4 vCPUs (AMD EPYC)", "time_is_shared_with": ["PET-MAD", "PET-OMATPES", "MACE-MPA-0"]}, {"method": "PET-OMATPES (a learned potential that was trained on r²SCAN), at its own relaxed structure and not DFT's", "program": "UPET 0.3.1; MACE 0.3.16; ASE 3.30", "values": {"formation energy": -0.826}, "vCPU_hours": 0.32, "longest_run": "The learned potentials MACE-MPA-0, PET-MAD, PET-OMat and PET-OMATPES, relaxation in each (36 atoms): 43 s on 4 vCPUs (AMD EPYC)", "time_is_shared_with": ["PET-MAD", "PET-OMat", "MACE-MPA-0"]}], "the local density approximation": [{"method": "LDA", "program": "our DFT code", "notes": ["Its PAW files were made for PBE, and in tests two programs' LDA formation energies typically differed by 0.01 eV per atom, and by 0.02 in oxides."], "values": {"formation energy": -0.796}, "volume_above_measured_percent": -8.1, "vCPU_hours": 0.04, "longest_run": "Our DFT code, LDA relaxation (4 atoms, 3,456 k-points, 4 steps): 10 s on 4 vCPUs (AMD EPYC)"}], "GGAs": [{"method": "AM05", "program": "VASP 6.6.1", "values": {"formation energy": -0.781}, "volume_above_measured_percent": -5.7}, {"method": "BLYP", "program": "our DFT code", "values": {"formation energy": -0.856}, "volume_above_measured_percent": 7.5, "vCPU_hours": 0.04, "longest_run": "Our DFT code, BLYP relaxation (4 atoms, 2,916 k-points, 4 steps): 10 s on 4 vCPUs (AMD EPYC)", "notes_on_the_results": {"notes": ["Its formation energy is from double hcp La (space group P6_3/mmc) and fcc Pd (space group Fm-3m, ferromagnetic in BLYP, unlike the real metal)."]}}, {"method": "PBE", "program": "VASP 6.6.1", "values": {"formation energy": -0.798}, "volume_above_measured_percent": 0.1, "notes_on_the_results": {"notes": ["Its formation energy is from double hcp La (space group P6_3/mmc) and fcc Pd (space group Fm-3m, ferromagnetic in PBE, unlike the real metal)."]}}, {"method": "PBE", "program": "our DFT code", "values": {"formation energy": -0.796}, "volume_above_measured_percent": 0.2, "vCPU_hours": 0.034, "longest_run": "Our DFT code, PBE relaxation (4 atoms, 2,916 k-points, 2 steps): 7 s on 4 vCPUs (AMD EPYC)"}, {"method": "PBEsol", "program": "our DFT code", "values": {"formation energy": -0.786}, "volume_above_measured_percent": -5.4, "vCPU_hours": 0.042, "longest_run": "Our DFT code, PBEsol relaxation (4 atoms, 3,456 k-points, 5 steps): 12 s on 4 vCPUs (AMD EPYC)"}, {"method": "PBEsol", "program": "VASP 6.6.1", "values": {"formation energy": -0.791}, "volume_above_measured_percent": -5.4, "notes_on_the_results": {"notes": ["Its formation energy is from double hcp La (space group P6_3/mmc) and fcc Pd (space group Fm-3m, ferromagnetic in PBEsol, unlike the real metal)."]}}, {"method": "revPBE", "program": "our DFT code", "values": {"formation energy": -0.793}, "volume_above_measured_percent": 2.4, "vCPU_hours": 0.039, "longest_run": "Our DFT code, revPBE relaxation (4 atoms, 2,916 k-points, 4 steps): 10 s on 4 vCPUs (AMD EPYC)", "notes_on_the_results": {"notes": ["Its formation energy is from double hcp La (space group P6_3/mmc) and fcc Pd (space group Fm-3m, ferromagnetic in revPBE, unlike the real metal)."]}}, {"method": "RPBE", "program": "our DFT code", "values": {"formation energy": -0.792}, "volume_above_measured_percent": 3.4, "vCPU_hours": 0.038, "longest_run": "Our DFT code, RPBE relaxation (4 atoms, 2,916 k-points, 2 steps): 7 s on 4 vCPUs (AMD EPYC)", "notes_on_the_results": {"notes": ["Its formation energy is from double hcp La (space group P6_3/mmc) and fcc Pd (space group Fm-3m, ferromagnetic in RPBE, unlike the real metal)."]}}], "GGAs with dispersion forces": [{"method": "BEEF-vdW", "program": "VASP 6.6.1", "values": {"formation energy": -0.833}, "volume_above_measured_percent": 3.2, "notes_on_the_results": {"notes": ["Its formation energy is from double hcp La (space group P6_3/mmc) and fcc Pd (space group Fm-3m, ferromagnetic in BEEF-vdW, unlike the real metal)."]}}, {"method": "optB86b-vdW", "program": "VASP 6.6.1", "values": {"formation energy": -0.819}, "volume_above_measured_percent": -2.8, "notes_on_the_results": {"notes": ["Its formation energy is from double hcp La (space group P6_3/mmc) and fcc Pd (space group Fm-3m, ferromagnetic in optB86b-vdW, unlike the real metal)."]}}, {"method": "optB88-vdW", "program": "VASP 6.6.1", "values": {"formation energy": -0.845}, "volume_above_measured_percent": -0.2, "notes_on_the_results": {"notes": ["Its formation energy is from double hcp La (space group P6_3/mmc) and fcc Pd (space group Fm-3m, ferromagnetic in optB88-vdW, unlike the real metal)."]}}, {"method": "PBE+D3", "program": "our DFT code", "values": {"formation energy": -0.802}, "volume_above_measured_percent": -4.4, "vCPU_hours": 0.038, "longest_run": "Our DFT code, PBE+D3 relaxation (4 atoms, 2,916 k-points, 4 steps): 9 s on 4 vCPUs (AMD EPYC)"}, {"method": "rev-vdW-DF2", "program": "VASP 6.6.1", "values": {"formation energy": -0.823}, "volume_above_measured_percent": -2.4, "notes_on_the_results": {"notes": ["Its formation energy is from double hcp La (space group P6_3/mmc) and fcc Pd (space group Fm-3m, ferromagnetic in rev-vdW-DF2, unlike the real metal)."]}}, {"method": "revPBE+D3", "program": "our DFT code", "values": {"formation energy": -0.79}, "volume_above_measured_percent": -6.2, "vCPU_hours": 0.042, "longest_run": "Our DFT code, revPBE+D3 relaxation (4 atoms, 3,456 k-points, 4 steps): 10 s on 4 vCPUs (AMD EPYC)"}, {"method": "rVV10", "program": "VASP 6.6.1", "values": {"formation energy": -0.803}, "volume_above_measured_percent": 3.2, "notes_on_the_results": {"notes": ["Its formation energy is from double hcp La (space group P6_3/mmc) and fcc Pd (space group Fm-3m, ferromagnetic in rVV10, unlike the real metal)."]}}, {"method": "vdW-DF-cx", "program": "VASP 6.6.1", "values": {"formation energy": -0.81}, "volume_above_measured_percent": -4.7}, {"method": "vdW-DF2", "program": "VASP 6.6.1", "values": {"formation energy": -0.877}, "volume_above_measured_percent": 12.0, "notes_on_the_results": {"notes": ["Its formation energy is from double hcp La (space group P6_3/mmc) and fcc Pd (space group Fm-3m, ferromagnetic in vdW-DF2, unlike the real metal)."]}}, {"method": "vdW-DF3-opt2", "program": "VASP 6.6.1", "values": {"formation energy": -0.825}, "volume_above_measured_percent": -2.8, "notes_on_the_results": {"notes": ["Its formation energy is from double hcp La (space group P6_3/mmc) and fcc Pd (space group Fm-3m, ferromagnetic in vdW-DF3-opt2, unlike the real metal)."]}}, {"method": "BEEF-vdW, with its ensemble's spread", "program": "VASP 6.6.1", "relaxed_again_from": "r²SCAN", "uncertainty_of_the_calculation": {"formation energy": 0.08}, "values": {"formation energy": -0.833}}], "meta-GGAs": [{"method": "LAK", "program": "VASP 6.6.1", "values": {"formation energy": -0.769}, "volume_above_measured_percent": 6.9, "notes_on_the_results": {"notes": ["Its formation energy is from double hcp La (space group P6_3/mmc, antiferromagnetic in LAK, unlike the real metal) and fcc Pd (space group Fm-3m, ferromagnetic in LAK, unlike the real metal)."]}}, {"method": "MS2", "program": "VASP 6.6.1", "values": {"formation energy": -0.755}, "volume_above_measured_percent": -4.7, "notes_on_the_results": {"notes": ["Its formation energy is from double hcp La (space group P6_3/mmc) and fcc Pd (space group Fm-3m, ferromagnetic in MS2, unlike the real metal)."]}}, {"method": "revTPSS", "program": "VASP 6.6.1", "notes": ["In our tests this functional took one or more elements, which it isn't run on, to energies that seem too low by over 0.1 eV per atom. A compound could do the same."], "values": {"formation energy": -0.752}, "volume_above_measured_percent": -4.9, "notes_on_the_results": {"notes": ["Its formation energy is from double hcp La (space group P6_3/mmc) and fcc Pd (space group Fm-3m, ferromagnetic in revTPSS, unlike the real metal)."]}}, {"method": "r²SCAN", "program": "our DFT code", "values": {"formation energy": -0.82, "cohesive energy": 4.88}, "volume_above_measured_percent": -1.9, "vCPU_hours": 0.044, "longest_run": "Our DFT code, r²SCAN relaxation (4 atoms, 2,916 k-points, 4 steps): 11 s on 4 vCPUs (AMD EPYC)", "notes_on_the_results": {"notes": ["Its formation energy is from double hcp La (space group P6_3/mmc) and fcc Pd (space group Fm-3m, ferromagnetic in r²SCAN, unlike the real metal; the moments lower it by about 10 meV per atom)."]}}, {"method": "r²SCAN", "program": "VASP 6.6.1", "values": {"formation energy": -0.823, "cohesive energy": 4.88}, "volume_above_measured_percent": -1.8, "notes_on_the_results": {"notes": ["Its formation energy is from double hcp La (space group P6_3/mmc) and fcc Pd (space group Fm-3m, ferromagnetic in r²SCAN, unlike the real metal; the moments lower it by about 10 meV per atom)."]}}, {"method": "r²SCAN", "program": "ABINIT 10.8.3", "values": {"formation energy": -0.819}, "volume_above_measured_percent": -1.0, "notes_on_the_results": {"notes": ["Its formation energy is from double hcp La (space group P6_3/mmc) and fcc Pd (space group Fm-3m, ferromagnetic in r²SCAN, unlike the real metal; the moments lower it by about 10 meV per atom)."]}}, {"method": "r²SCAN+D3", "program": "our DFT code", "values": {"formation energy": -0.824}, "volume_above_measured_percent": -3.9, "vCPU_hours": 0.046, "longest_run": "Our DFT code, r²SCAN+D3 relaxation (4 atoms, 2,916 k-points, 4 steps): 11 s on 4 vCPUs (AMD EPYC)", "notes_on_the_results": {"notes": ["Its formation energy is from double hcp La (space group P6_3/mmc) and fcc Pd (space group Fm-3m, ferromagnetic in r²SCAN+D3, unlike the real metal; the moments lower it by about 10 meV per atom)."]}}, {"method": "r²SCAN+D4", "program": "our DFT code", "values": {"formation energy": -0.819}, "volume_above_measured_percent": -2.8, "vCPU_hours": 0.043, "longest_run": "Our DFT code, r²SCAN+D4 relaxation (4 atoms, 2,916 k-points, 4 steps): 10 s on 4 vCPUs (AMD EPYC)", "notes_on_the_results": {"notes": ["Its formation energy is from double hcp La (space group P6_3/mmc) and fcc Pd (space group Fm-3m, ferromagnetic in r²SCAN+D4, unlike the real metal; the moments lower it by about 10 meV per atom)."]}}, {"method": "r²SCAN+rVV10", "program": "our DFT code", "values": {"formation energy": -0.818, "cohesive energy": 5.21}, "volume_above_measured_percent": -3.5, "vCPU_hours": 0.064, "longest_run": "Our DFT code, r²SCAN+rVV10 relaxation (4 atoms, 2,916 k-points, 4 steps): 7 s on 16 vCPUs (AMD EPYC)", "notes_on_the_results": {"notes": ["Its formation energy is from double hcp La (space group P6_3/mmc) and fcc Pd (space group Fm-3m, ferromagnetic in r²SCAN+rVV10, unlike the real metal; the moments lower it by about 10 meV per atom)."]}}, {"method": "SCAN", "program": "VASP 6.6.1", "values": {"formation energy": -0.823}, "volume_above_measured_percent": -3.0, "notes_on_the_results": {"notes": ["Its formation energy is from double hcp La (space group P6_3/mmc) and fcc Pd (space group Fm-3m, ferromagnetic in SCAN, unlike the real metal)."]}}], "hybrid functionals": [{"method": "B3LYP", "program": "our DFT code", "values": {"formation energy": -1.029}, "volume_above_measured_percent": 4.5, "vCPU_hours": 1.1, "longest_run": "Our DFT code, B3LYP relaxation (4 atoms, 500 k-points, 5 steps): 2.2 min on 16 vCPUs (Intel Xeon)", "notes_on_the_results": {"notes": ["Its formation energy is from double hcp La (space group P6_3/mmc) and fcc Pd (space group Fm-3m, ferromagnetic in the lowest state that our search found in B3LYP, unlike the real metal)."]}}, {"method": "HSE06", "program": "our DFT code", "values": {"formation energy": -0.973}, "volume_above_measured_percent": -1.9, "vCPU_hours": 1.3, "longest_run": "Our DFT code, HSE06 single point (4 atoms, 500 k-points, spin-polarised): 1.8 min on 16 vCPUs (Intel Xeon)", "notes_on_the_results": {"notes": ["Its formation energy is from double hcp La (space group P6_3/mmc) and fcc Pd (space group Fm-3m, ferromagnetic in the lowest state that our search found in HSE06, unlike the real metal; the moments lower it by about 50 meV per atom)."]}}, {"method": "HSE06", "program": "VASP 6.6.1", "values": {"formation energy": -0.976}, "volume_above_measured_percent": -2.0, "notes_on_the_results": {"notes": ["Its formation energy is from double hcp La (space group P6_3/mmc) and fcc Pd (space group Fm-3m, ferromagnetic in the lowest state that our search found in HSE06, unlike the real metal; the moments lower it by about 50 meV per atom)."]}}, {"method": "HSE06+D3", "program": "our DFT code", "values": {"formation energy": -1.021}, "volume_above_measured_percent": -7.9, "vCPU_hours": 1.6, "longest_run": "Our DFT code, HSE06+D3 relaxation (4 atoms, 500 k-points, 5 steps): 2.4 min on 16 vCPUs (AMD EPYC)", "notes_on_the_results": {"notes": ["Its formation energy is from double hcp La (space group P6_3/mmc) and fcc Pd (space group Fm-3m, ferromagnetic in the lowest state that our search found in HSE06+D3, unlike the real metal; the moments lower it by about 50 meV per atom)."]}}, {"method": "HSEsol", "program": "our DFT code", "values": {"formation energy": -0.975}, "volume_above_measured_percent": -5.4, "vCPU_hours": 1.3, "longest_run": "Our DFT code, HSEsol relaxation (4 atoms, 500 k-points, 5 steps): 2.4 min on 16 vCPUs (Intel Xeon)", "notes_on_the_results": {"notes": ["Its formation energy is from double hcp La (space group P6_3/mmc) and fcc Pd (space group Fm-3m, ferromagnetic in the lowest state that our search found in HSEsol, unlike the real metal)."]}}, {"method": "PBE0", "program": "our DFT code", "values": {"formation energy": -1.015}, "volume_above_measured_percent": -1.8, "vCPU_hours": 1.1, "longest_run": "Our DFT code, PBE0 relaxation (4 atoms, 500 k-points, 4 steps): 2.2 min on 16 vCPUs (Intel Xeon)", "notes_on_the_results": {"notes": ["Its formation energy is from double hcp La (space group P6_3/mmc) and fcc Pd (space group Fm-3m, ferromagnetic in the lowest state that our search found in PBE0, unlike the real metal)."]}}, {"method": "r²SCAN0", "program": "our DFT code", "values": {"formation energy": -1.03}, "volume_above_measured_percent": -2.6, "vCPU_hours": 1.0, "longest_run": "Our DFT code, r²SCAN0 relaxation (4 atoms, 500 k-points, 4 steps): 96 s on 16 vCPUs (AMD EPYC)", "notes_on_the_results": {"notes": ["Its formation energy is from double hcp La (space group P6_3/mmc) and fcc Pd (space group Fm-3m, ferromagnetic in the lowest state that our search found in r²SCAN0, unlike the real metal)."]}}, {"method": "r²SCANh", "program": "our DFT code", "values": {"formation energy": -0.907}, "volume_above_measured_percent": -2.2, "vCPU_hours": 1.3, "longest_run": "Our DFT code, r²SCANh relaxation (4 atoms, 500 k-points, 4 steps): 1.9 min on 16 vCPUs (Intel Xeon)", "notes_on_the_results": {"notes": ["Its formation energy is from double hcp La (space group P6_3/mmc) and fcc Pd (space group Fm-3m, ferromagnetic in the lowest state that our search found in r²SCANh, unlike the real metal)."]}}], "the RPA": [{"method": "RPA", "program": "VASP 6.6.1", "structure_from": "r²SCAN", "uncertainty_of_the_calculation": {"formation energy": 0.03}, "notes": ["The RPA's orbitals, r²SCAN's and not PBEsol's, were chosen here partly because they matched measured energies and volumes slightly better, in tests that may have included this crystal."], "values": {"formation energy": -0.79}}]}, "without_a_value": [{"methods": ["r²SCAN-L in VASP"], "why": "Our set-up doesn't run it."}, {"methods": ["OFR2 in VASP"], "why": "Our set-up doesn't run it."}, {"methods": ["AFQMC on cohesion, on r²SCAN in our DFT code"], "why": "Our set-up doesn't run it: This set-up of AFQMC has no energy for a free atom of Pd."}, {"methods": ["diffusion Monte Carlo on cohesion, on r²SCAN in our DFT code"], "why": "Our set-up doesn't run it: As it's set up here, diffusion Monte Carlo takes only an insulator without moments, and this crystal isn't one."}]}